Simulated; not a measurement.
{"material": "amorphous Hf₀.₉Y₀.₁O₁.₆₇N₀.₁₉ on 4H-SiC", "family": "amorphous insulators on GaN and silicon carbide", "design": {"channel": "4H-SiC", "host": "Hf", "guest": "Y", "share": 0.1, "nitrogen": 0.1}, "what": "one cell of amorphous Hf₀.₉Y₀.₁O₁.₆₇N₀.₁₉", "formula": "Hf32Y3N7O58", "method": "Quenched from the melt with the learned potential PET-MAD, which also gave the vibrations, and relaxed with its cell in r²SCAN (our DFT code). The gap with vibrations is from one snapshot, so its difference from the gap at rest is noisy. A gap is at Γ. It passes over one filled level for every 20 anions, and up to as many empty ones that are spread over fewer than ten atoms. The optical permittivity is from r²SCAN in VASP.", "check_against_measurements": {"summary": "Barriers for holes were compared with 18 photoemission values from three groups, mostly of simple oxides on GaN. A change of insulator within one group's values was 0.63 eV off, against 1.03 eV for predicting no change, but among the metal oxides alone it was hardly better than predicting no change. Barriers for electrons failed the same check (1.6 eV off, no better than no change), and oxynitrides, the interface's own dipole and the other properties are unchecked.", "properties": {"barrier for holes": {"bar": "missed, with an error in a change of 0.63 eV, where 0.5 was allowed and predicting no change gives 1.03", "least_change_taken_as_resolved": "0.65 eV"}}, "failed": {"barrier for electrons": "an error in a change of 1.63 eV, against a bar of 0.50 and 1.60 for predicting no change"}}, "known_limit": "Against 12 measured cases on GaN and SiC, ten of this method's conduction edges were within about 0.8 eV, as often high as low. MgO's was about 3 eV too low, and that of an oxide of Al and Ti 1.5 eV too high. So a change in the barrier for electrons between insulators was no better than predicting none.", "caveats": ["By our own rule, a cell is partly crystallised if its cations' strongest Bragg peak is over half a perfect crystal's. Glassy ones have 0.15 to 0.4 of it, and some lie between.", "The hybrid's gaps of these glasses can miss those of real films by about 2 eV either way. Silica's is 9.9 eV against a measured 8.9 (Afanas'ev and Stesmans, 2000), and MgO's barriers on GaN are 2.3 eV for holes and 0.1 for electrons, against a measured 1.2 and 2.8 (Supardan and colleagues, 2019)."], "quench_ps": 14.4, "partly_crystallised": false, "density_g_cm3": 9.087, "optical_permittivity_zz": 4.577, "gap_ev": {"r2scan": 3.877, "hse06": 4.777, "dielectric_dependent_pbe0": 5.263, "dielectric_dependent_pbe0_with_vibrations": 5.213}, "cations": {"Hf": {"anions_around": 6.5, "median_bond_angstrom": 2.114}, "Y": {"anions_around": 6.667, "median_bond_angstrom": 2.342}}, "largest_force_left_ev_angstrom": 0.028, "structure_from_learned_potential": {"lattice_angstrom": [[10.868, 0.0, 0.0], [0.0, 10.868, 0.0], [0.0, 0.0, 10.868]], "sites_fractional": [["Hf", 0.2718, 0.3246, 0.3743], ["Hf", 0.9941, 0.7494, 0.059], ["Hf", 0.6674, 0.1791, 0.1694], ["Hf", 0.2731, 0.4077, 0.824], ["Hf", 0.0684, 0.5734, 0.3166], ["O", 0.9008, 0.2817, 0.4824], ["O", 0.1201, 0.8886, 0.7818], ["Hf", 0.5788, 0.1329, 0.4346], ["O", 0.6762, 0.2757, 0.0007], ["O", 0.8565, 0.3516, 0.743], ["O", 0.3527, 0.9069, 0.2865], ["O", 0.3682, 0.9022, 0.0269], ["O", 0.4035, 0.4595, 0.4423], ["Hf", 0.5122, 0.4836, 0.2728], ["O", 0.4069, 0.7486, 0.5047], ["O", 0.592, 0.5184, 0.1064], ["O", 0.6723, 0.5517, 0.3541], ["O", 0.1176, 0.1118, 0.8407], ["Hf", 0.5884, 0.4172, 0.9467], ["O", 0.3436, 0.7643, 0.7551], ["Y", 0.7665, 0.3658, 0.3658], ["O", 0.104, 0.6111, 0.1398], ["Hf", 0.1725, 0.7088, 0.8116], ["N", 0.002, 0.1369, 0.641], ["Hf", 0.1927, 0.9734, 0.9549], ["O", 0.5471, 0.0452, 0.267], ["Hf", 0.4406, 0.1679, 0.8708], ["Hf", 0.9643, 0.9884, 0.7587], ["O", 0.7889, 0.0386, 0.1017], ["O", 0.1827, 0.7107, 0.3808], ["O", 0.3592, 0.0017, 0.799], ["O", 0.3412, 0.4491, 0.1935], ["O", 0.9926, 0.9367, 0.9822], ["O", 0.7944, 0.9175, 0.7953], ["N", 0.9203, 0.9036, 0.5777], ["Hf", 0.4643, 0.8343, 0.8827], ["Hf", 0.7209, 0.8669, 0.6213], ["O", 0.9243, 0.4256, 0.9512], ["O", 0.7508, 0.1319, 0.358], ["O", 0.4301, 0.663, 0.2725], ["Hf", 0.7221, 0.2275, 0.7059], ["O", 0.7006, 0.5652, 0.888], ["O", 0.1452, 0.6806, 0.6264], ["O", 0.543, 0.0862, 0.035], ["O", 0.1509, 0.3479, 0.9638], ["Hf", 0.8633, 0.5402, 0.8017], ["Hf", 0.7144, 0.0215, 0.9314], ["Hf", 0.5069, 0.819, 0.35], ["O", 0.9977, 0.1966, 0.0496], ["O", 0.5848, 0.3536, 0.7613], ["Hf", 0.9681, 0.3714, 0.1257], ["O", 0.8286, 0.2798, 0.1932], ["N", 0.1519, 0.4708, 0.4508], ["Hf", 0.6595, 0.6874, 0.0419], ["N", 0.8305, 0.6784, 0.113], ["O", 0.2506, 0.5703, 0.9048], ["O", 0.69, 0.8027, 0.4398], ["O", 0.6355, 0.8542, 0.9588], ["O", 0.1142, 0.3485, 0.7371], ["Hf", 0.3918, 0.8953, 0.6212], ["Hf", 0.0337, 0.3653, 0.5708], ["O", 0.6078, 0.1127, 0.8034], ["N", 0.5798, 0.3052, 0.2835], ["O", 0.344, 0.4965, 0.6673], ["O", 0.0078, 0.0586, 0.3368], ["O", 0.9883, 0.6659, 0.8609], ["Hf", 0.4597, 0.3528, 0.6066], ["Hf", 0.3921, 0.038, 0.158], ["Hf", 0.973, 0.0379, 0.1494], ["O", 0.5582, 0.8626, 0.7156], ["O", 0.7998, 0.6971, 0.6714], ["O", 0.3163, 0.1939, 0.2407], ["O", 0.4716, 0.6762, 0.9717], ["O", 0.5107, 0.9673, 0.4959], ["N", 0.3488, 0.2467, 0.7214], ["O", 0.9961, 0.8502, 0.2138], ["O", 0.1285, 0.3537, 0.2249], ["O", 0.4145, 0.2263, 0.4746], ["O", 0.1793, 0.7821, 0.9891], ["Hf", 0.9943, 0.2629, 0.8642], ["Hf", 0.8987, 0.0859, 0.4836], ["Hf", 0.9619, 0.7152, 0.5822], ["Y", 0.3108, 0.6503, 0.0965], ["O", 0.9344, 0.6795, 0.4069], ["O", 0.8507, 0.1349, 0.8454], ["O", 0.1692, 0.0045, 0.1429], ["O", 0.7264, 0.0716, 0.5863], ["N", 0.4085, 0.3502, 0.9536], ["O", 0.6373, 0.2914, 0.5448], ["Hf", 0.1972, 0.1322, 0.6566], ["Hf", 0.2814, 0.6053, 0.5137], ["O", 0.1742, 0.2411, 0.5051], ["Hf", 0.7759, 0.6913, 0.3008], ["O", 0.6294, 0.7749, 0.2112], ["Hf", 0.273, 0.3051, 0.0917], ["Y", 0.1586, 0.9115, 0.3427], ["O", 0.9535, 0.5268, 0.6292], ["O", 0.9107, 0.4855, 0.272], ["O", 0.2428, 0.9852, 0.552], ["O", 0.3067, 0.1335, 0.0036]]}, "structure_after_r2scan": {"lattice_angstrom": [[10.924, 0.183, -0.011], [0.183, 10.818, 0.053], [-0.011, 0.053, 10.833]], "sites_fractional": [["Hf", 0.2729, 0.3194, 0.3797], ["Hf", 0.9944, 0.7487, 0.0536], ["Hf", 0.6659, 0.1813, 0.168], ["Hf", 0.2663, 0.4082, 0.8229], ["Hf", 0.0702, 0.5691, 0.3129], ["O", 0.8996, 0.2801, 0.4852], ["O", 0.1277, 0.8974, 0.7791], ["Hf", 0.5816, 0.1313, 0.4344], ["O", 0.6663, 0.2775, 0.9971], ["O", 0.8511, 0.3551, 0.7454], ["O", 0.3582, 0.908, 0.2887], ["O", 0.3702, 0.9014, 0.0276], ["O", 0.4011, 0.4565, 0.4416], ["Hf", 0.5098, 0.4822, 0.2722], ["O", 0.4081, 0.7444, 0.5048], ["O", 0.5962, 0.5156, 0.1084], ["O", 0.6661, 0.5466, 0.3591], ["O", 0.1173, 0.1171, 0.8462], ["Hf", 0.5806, 0.4244, 0.9438], ["O", 0.3455, 0.7652, 0.7559], ["Y", 0.7619, 0.3618, 0.3695], ["O", 0.103, 0.6084, 0.1341], ["Hf", 0.1745, 0.7136, 0.8082], ["N", 0.0063, 0.1334, 0.6411], ["Hf", 0.1949, 0.9767, 0.9573], ["O", 0.5504, 0.0448, 0.2674], ["Hf", 0.4407, 0.1693, 0.8733], ["Hf", 0.9642, 0.9882, 0.7614], ["O", 0.7906, 0.0403, 0.1011], ["O", 0.1863, 0.7044, 0.3709], ["O", 0.3574, 0.0059, 0.796], ["O", 0.34, 0.4524, 0.1902], ["O", 0.993, 0.9415, 0.9777], ["O", 0.7944, 0.9176, 0.7955], ["N", 0.92, 0.9034, 0.5807], ["Hf", 0.4659, 0.8305, 0.8838], ["Hf", 0.7187, 0.8699, 0.621], ["O", 0.923, 0.4318, 0.9516], ["O", 0.7534, 0.1328, 0.3563], ["O", 0.4306, 0.6637, 0.2709], ["Hf", 0.7209, 0.2312, 0.7079], ["O", 0.6999, 0.5664, 0.8863], ["O", 0.145, 0.6826, 0.6237], ["O", 0.5432, 0.0851, 0.0351], ["O", 0.1474, 0.3498, 0.9641], ["Hf", 0.8621, 0.5458, 0.7979], ["Hf", 0.7146, 0.0198, 0.931], ["Hf", 0.5122, 0.8123, 0.3518], ["O", 0.9949, 0.2028, 0.0548], ["O", 0.5812, 0.3581, 0.7597], ["Hf", 0.961, 0.3782, 0.1267], ["O", 0.8191, 0.2911, 0.1894], ["N", 0.1529, 0.4685, 0.4528], ["Hf", 0.6644, 0.6845, 0.0429], ["N", 0.8358, 0.6749, 0.1122], ["O", 0.2507, 0.5725, 0.9033], ["O", 0.694, 0.7937, 0.4419], ["O", 0.6355, 0.853, 0.9607], ["O", 0.107, 0.3515, 0.7393], ["Hf", 0.3969, 0.8911, 0.6188], ["Hf", 0.034, 0.3611, 0.5698], ["O", 0.6079, 0.1144, 0.8022], ["N", 0.5751, 0.3008, 0.2866], ["O", 0.3418, 0.4982, 0.6676], ["O", 0.0076, 0.0548, 0.3368], ["O", 0.9901, 0.6709, 0.8539], ["Hf", 0.4569, 0.352, 0.6085], ["Hf", 0.3954, 0.038, 0.1594], ["Hf", 0.9731, 0.0373, 0.1486], ["O", 0.5601, 0.858, 0.7187], ["O", 0.7993, 0.6983, 0.6717], ["O", 0.3143, 0.1939, 0.2414], ["O", 0.4741, 0.6703, 0.9703], ["O", 0.5211, 0.9612, 0.4991], ["N", 0.3458, 0.2487, 0.7226], ["O", 0.0039, 0.8504, 0.206], ["O", 0.1233, 0.363, 0.2262], ["O", 0.4159, 0.2213, 0.4793], ["O", 0.1801, 0.7845, 0.9876], ["Hf", 0.991, 0.2654, 0.867], ["Hf", 0.9005, 0.0832, 0.4851], ["Hf", 0.9616, 0.7141, 0.5796], ["Y", 0.3097, 0.6507, 0.0959], ["O", 0.9406, 0.6867, 0.4028], ["O", 0.849, 0.1365, 0.8458], ["O", 0.1698, 0.007, 0.1431], ["O", 0.7269, 0.0728, 0.586], ["N", 0.4041, 0.3516, 0.9531], ["O", 0.635, 0.2914, 0.5447], ["Hf", 0.2011, 0.1232, 0.6632], ["Hf", 0.2809, 0.6033, 0.5107], ["O", 0.1771, 0.2371, 0.5095], ["Hf", 0.7794, 0.6769, 0.3031], ["O", 0.6321, 0.7665, 0.2129], ["Hf", 0.2692, 0.309, 0.0926], ["Y", 0.1629, 0.9093, 0.3405], ["O", 0.9525, 0.5258, 0.6255], ["O", 0.9039, 0.4929, 0.2808], ["O", 0.2471, 0.9823, 0.5487], ["O", 0.3076, 0.1355, 0.0056]]}, "run_times": ["r²SCAN and HSE06 on the channel's crystal in our DFT code (8 atoms): 8 s on 16 vCPUs (Intel Xeon).", "melt, quench and vibrations of the glass with PET-MAD, 6 runs (100 atoms): 1,628 to 2,664 s each on 4 vCPUs (AMD EPYC).", "r²SCAN relaxation of the glass in our DFT code, 6 runs (100 atoms): 300 to 1,150 s each on 16 vCPUs (Intel Xeon).", "levels of the glass in our DFT code, once with HSE06 and twice with dielectric-dependent PBE0, 6 runs (100 atoms): 595 to 1,118 s each on 16 vCPUs (Intel Xeon).", "melt and quench of the insulator on the channel with PET-MAD, 10 runs (271 atoms): 1,139 to 1,731 s each on 16 vCPUs (AMD EPYC).", "r²SCAN relaxation of the stack in our DFT code, 10 runs (367 atoms): 329 to 711 s each on 16 vCPUs (Intel Xeon)."]}